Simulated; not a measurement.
{"formula": "TaCo2", "space_group": "Fd-3m", "property": "dilute substitutional solute", "of": {"solute": "Cu"}, "method": {"name": "r²SCAN supercell, relaxed in a fixed cell and corrected for its strain", "program": "dft", "known_error": "In pure non-magnetic metals, plain r²SCAN missed 22 measured heats of solution by 0.13 eV on average and up to 0.5, 32 changes of volume by 0.6 Å³ and up to 3.8, with transition metals' the worst, and 18 bindings with a vacancy by 0.07 eV and up to 0.2, and all three heats at saturation were 0.3 to 0.7 eV too high; no compound was checked; no magnet was checked in this functional."}, "notes": ["One atom of Cu took the place of one of Ta or Co in a ferromagnetic supercell of 48 atoms that repeats every 9.6 Å, and the atoms were relaxed in the fixed cell. Each of two unlike sites was calculated.", "The values leave out spin–orbit coupling.", "The remaining notes are on the crystal's structure and ground state.", "A real form can lie above another if it is made at high pressure or temperature. DFT can also misrank two forms, as r²SCAN puts rutile above anatase, and hcp Co above bcc.", "r²SCAN puts the magnetic metals Cr, Fe and Co too low in energy beside many of their compounds, so one that has been made can seem unstable, most of all where that element is among its competing phases.", "r²SCAN can give a metal moments that are too large, or that the real one lacks, and can choose the wrong order."], "caution": "The crystal's structure or ground state is in some doubt; see the notes after the results.", "values": {"replaces": "Ta", "heat_of_solution_from_its_element_eV": 0.09, "chemical_potential_of_the_replaced_atom_for_that_heat_from_its_element_eV": -0.41, "heat_of_solution_at_saturation_eV": 0.09, "change_of_volume_Å3_per_solute_atom": -5.0}, "structure": {"origin_choice": 2, "cell": {"a": 6.754}, "sites": [["Ta", "8a", 0.125, 0.125, 0.125], ["Co", "16d", 0.5, 0.5, 0.5]], "relaxed_in": "r²SCAN", "starting_structure": "a measured one from the Crystallography Open Database"}, "ground_state": {"method": "r²SCAN", "program": "dft", "energy_above_hull_meV_per_atom": 34, "magnetic_order": "ferromagnetic"}, "notes_on_the_results": {"notes": ["Its heat of solution on Ta is 0.09 eV, counted from fcc Cu (space group Fm-3m). By these energies the host lies above a mixture of other phases, and so can't grow in equilibrium. The conditions that those would set stand in for its growth, with a chemical potential, counted from the element at 0 K, of −0.41 eV for Ta. The heat would be 0.54 eV on Co. None of the compounds of Cu that were calculated would form first in that growth, so the heat at saturation is the same. The higher the heat at saturation, the less dissolves. The host lies 34 meV per atom above its competing phases of other formulas, and is taken as level with them for the chemical potentials, which is a convention: setting them by the host and some of those phases could move a heat by many times that much.", "With the Cu on Ta, relaxing moves the nearest atoms: 12 Co by 0.02 Å inwards; 4 Ta by 0.12 Å inwards. The Cu stays on the site, and as nearest neighbours has 12 Co at 2.78 Å and 4 Ta at 2.81 Å. By the cell's stress and the host's bulk modulus, each atom of Cu would shrink the crystal by 5.0 Å³, or 39% of a mean atom's volume. For the fixed cell's strain, 0.02 eV has been taken off its energy there. The Cu has next to no moment. It changes the crystal's net moment by −1.35 μB.", "On Co the Cu would change the volume by +0.3 Å³, and has 6 Co at 2.40 Å and 6 Ta at 2.80 Å.", "No site between the atoms was calculated. Each cell was relaxed again after the Cu had been pushed 0.3 Å off its place, so that no symmetry could hold it. That gained no more than 0.02 eV. A lower form may still have been missed. Zero-point motion and the entropy of vibrations are left out.", "The remaining notes are on the crystal's structure and ground state.", "Another structure of this formula, one built by analogy in space group I4/mmm, lies 12 meV per atom below the crystal."]}, "run_times": {"this_property": ["Choice of a supercell: 3 s on 16 vCPUs (AMD EPYC).", "r²SCAN single point (6 atoms, 12×12×12 k-mesh, spin-polarised): 16 s on 4 vCPUs (AMD EPYC).", "r²SCAN single point, 2 runs (6 atoms, 12×12×12 k-mesh, spin-polarised): 26 to 38 s each on 4 vCPUs (Intel Xeon).", "r²SCAN single point, 6 runs (48 atoms, spin-polarised): from 18 s (3×3×3 k-mesh) to 1.8 min (6×6×6 k-mesh) on 16 vCPUs, summing to 4.5 min.", "r²SCAN relaxation in a fixed cell, 6 runs (48 atoms, 3×3×3 k-mesh, spin-polarised): from 28 s (4 steps) to 8.5 min (5 steps) on 16 vCPUs, summing to 14 min.", "Together these used 5.0 vCPU-hours.", "Its runs, timed or not, include those on the perfect crystal, but not any shared ones behind its elements' energies and its competing phases."]}}